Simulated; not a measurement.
{"what": "The passage of one Cu atom through monolayer GaS with no defect.", "series": ["Metals through monolayer GaS with no defect (the metal changes)", "Cu through openings in monolayer GaS (the opening changes)", "Cu through sheets with no defect (the sheet changes)"], "method": "Plane-wave PAW DFT in our DFT code, with a smooth cutoff about 450 eV, Gaussian smearing of 0.01 eV, a dipole correction and a search for lower electronic states at each minimum and top. Structures, and every value that names no other method, are from r²SCAN+rVV10 on Γ alone, at its own lattice constant. The values of HSE06+rVV10, rev-vdW-DF2, RPBE are single points at those structures, and not their own minima or saddles. HSE06's rVV10 has our DFT code's own fitted damping. RPBE has no dispersion. Each value under energies includes the change that r²SCAN+rVV10 gave on a Γ-centred 3×3 k-mesh. The periodic cell is neutral, with one guest, and the sheet free-standing, with no substrate, metal film or field. Energies are static, with no zero-point or thermal terms, and with collinear spin and no spin–orbit coupling.", "search": "The learned potential PET-MAD-S 1.6 proposed the structures: it dropped the atom on up to ten spots of each face (or of one, where they're alike) and put it at 16 random places in the sheet, all within 2.7 Å of the cell's middle, and relaxed 3 ways through, of which 1 had its minima relaxed in DFT. The minima and tops given here were then relaxed in r²SCAN+rVV10, with every atom free and the cell fixed, the tops by a climbing elastic band. The atom was also dropped on any of the usual sites that those lacked in r²SCAN+rVV10 itself. The path is the lowest over all those hops, which may be joined through copies by symmetry. Hops that looked far lower than the highest weren't climbed. No path was tried on which the atom stays behind in place of one of the sheet's, so a lower route may exist. Bands were split at their relaxed dips, which then count as stops.", "lab_check": "The barriers are unchecked, as we found no measured one for a metal's passage through a known opening. Against related measurements, mostly on supported sheets or bulk crystals, r²SCAN+rVV10 missed two of our marks. Taking a top under the free atom's energy plus 0.3 eV as passable, it gave 4 of 5 reported outcomes (3 of them inferred with DFT's help), but not the only one that was blocked, Au at bilayer silica. For K on graphene it gave a binding 46% (0.46 eV) stronger, and a height just over 7% lower, than those on graphite, against marks of 25% and 7%. It met our marks on 6 bond lengths in graphene's holes (1.2% off on average; 4 are EXAFS fits of N-doped carbon powders) and on adatoms' sites and magnetism (5 of 6 right, but not Co's site).", "known_errors": "The search can miss a lower path or minimum. A second one, with other random starts and twice the effort, moved 5 of 58 random cases' barriers by over 0.1 eV: one down by 0.4 eV (53%), and four up by 8 to 14%. Another learned potential led DFT to a barrier over 0.1 eV lower in 2 of 27 (by 4 to 5%), and to such a deeper minimum in 1 of 28 (by 7% of its binding). Cells about twice as large moved 10 barriers by 0.05 eV on average (1.5% of their mean, but 45% of the smallest), and their binding energies by up to 7%, though the cases that depend most on the k-mesh weren't among them. In 4 cases VASP, on the same structures, differed by up to 0.02 eV in the barrier (at most 8%) and up to 0.13 eV in the binding energy (29% of that one).", "definitions": "A minimum counts if the guest has pulled none of the sheet's atoms from its place, or else only where no other was found. A landing is the lowest such one that an atom dropped from that side relaxed into, which can lie within the sheet, or at which the proposed paths stopped at over 2.8 Å from the middle on that side, if the way from there has the same top. A barrier is the path's top over that landing, so it leaves out the energy to get away again afterwards. The binding energy is the free atom's and the empty sheet's, less that of the deepest minimum that counts, which needn't lie on the path. A height is over the sheet's middle plane, as that lies about the atom. The solid metal is fcc Cu. An atom is out of its place if it has lost over half of its bonds or, except at a landing, if the guest has taken its site. Such exchanges weren't searched for, and can lie much deeper.", "doubts": ["Some of these results are doubtful; see the notes after them."], "empty_sheet": {"cell": "Ga32S32", "unstrained_lattice_constant_A": 3.577, "faces_are_alike": true, "widest_straight_channel_radius_to_the_nuclei_A": 2.06, "cell_moment_muB": {"r²SCAN+rVV10": 0.0, "HSE06+rVV10": 0.0, "rev-vdW-DF2": 0.0, "RPBE": 0.0}, "highest_filled_and_lowest_empty_level_from_the_upper_vacuum_eV": {"r²SCAN+rVV10": [-6.58, -3.68], "HSE06+rVV10": [-6.94, -3.62]}}, "free_atom_moment_muB": {"r²SCAN+rVV10": 1.0, "HSE06+rVV10": 1.0, "rev-vdW-DF2": 1.0, "RPBE": 1.0}, "energies": {"barrier_from_above_eV": {"r²SCAN+rVV10": 0.4, "HSE06+rVV10": 0.53, "rev-vdW-DF2": 0.53, "RPBE": 0.65}, "binding_energy_eV": {"r²SCAN+rVV10": 1.57, "HSE06+rVV10": 1.09, "rev-vdW-DF2": 1.05, "RPBE": 0.44}, "top_over_the_free_atom_eV": {"r²SCAN+rVV10": -0.7, "HSE06+rVV10": -0.13, "rev-vdW-DF2": -0.27, "RPBE": 0.38}, "top_over_the_deepest_minimum_eV": {"r²SCAN+rVV10": 0.86, "HSE06+rVV10": 0.96, "rev-vdW-DF2": 0.77, "RPBE": 0.82}, "deepest_minimum_over_the_solid_metal_eV": {"r²SCAN+rVV10": 2.57}, "top_over_the_solid_metal_eV": {"r²SCAN+rVV10": 3.43}}, "agreement": {"barrier_from_above": "The 4 functionals span 0.25 eV (62% of r²SCAN+rVV10's value), and agree on the sign.", "binding_energy": "The 4 functionals span 1.13 eV (72% of r²SCAN+rVV10's value), and agree on the sign.", "top_over_the_free_atom": "The 4 functionals span 1.08 eV (154% of r²SCAN+rVV10's value), and differ in sign."}, "rates": {"about": "log₁₀ of the passages a second of an atom at the upper landing, by Arrhenius's law with an assumed, and not calculated, attempt frequency of 10¹³ per second. It leaves out getting away on the far side, and the atom's leaving by easier ways.", "at_100_C": {"r²SCAN+rVV10": 7.6, "HSE06+rVV10": 5.8, "rev-vdW-DF2": 5.8, "RPBE": 4.2, "spread_in_decades": 3.4}, "at_400_C": {"r²SCAN+rVV10": 10.0, "HSE06+rVV10": 9.0, "rev-vdW-DF2": 9.0, "RPBE": 8.1, "spread_in_decades": 1.9}}, "landing_from_above": {"height_A": 2.92, "nearest_neighbours_A": {"S": [2.12, 2.15], "Ga": [2.35]}, "guest_hirshfeld_moment_muB": 0.12, "guest_bader_charge_e": 0.43, "sheet_bonds_opened": ["Ga–S from 2.33 to 3.45 Å"], "largest_move_of_a_sheet_atom_A": 0.92, "cell_moment_muB": {"r²SCAN+rVV10": 1.0, "HSE06+rVV10": 1.0, "rev-vdW-DF2": 1.0, "RPBE": 1.0}, "highest_filled_and_lowest_empty_level_from_the_upper_vacuum_eV": {"r²SCAN+rVV10": [-4.76, -4.06], "HSE06+rVV10": [-4.98, -3.93]}}, "deepest_minimum": {"height_A": -0.14, "nearest_neighbours_A": {"S": [2.25, 2.44], "Ga": [2.37, 2.45, 2.67, 2.67]}, "guest_hirshfeld_moment_muB": 0.08, "guest_bader_charge_e": 0.16, "sheet_bonds_opened": ["Ga–S from 2.33 to 3.16 Å"], "largest_move_of_a_sheet_atom_A": 0.75, "cell_moment_muB": {"r²SCAN+rVV10": 1.0, "HSE06+rVV10": 1.0, "rev-vdW-DF2": 1.0, "RPBE": 1.0}, "highest_filled_and_lowest_empty_level_from_the_upper_vacuum_eV": {"r²SCAN+rVV10": [-4.76, -4.1], "HSE06+rVV10": [-4.93, -3.99]}}, "top_of_the_path": {"height_A": 1.45, "nearest_neighbours_A": {"Ga": [2.31, 2.31, 2.31], "S": [2.33, 2.33, 2.33]}, "guest_hirshfeld_moment_muB": 0.17, "guest_bader_charge_e": 0.13, "largest_move_of_a_sheet_atom_A": 0.23, "cell_moment_muB": {"r²SCAN+rVV10": 1.0, "HSE06+rVV10": 1.0, "rev-vdW-DF2": 1.0, "RPBE": 1.0}, "highest_filled_and_lowest_empty_level_from_the_upper_vacuum_eV": {"r²SCAN+rVV10": [-4.42, -3.93], "HSE06+rVV10": [-4.5, -3.79]}, "energy_of_bending_the_sheet_alone_eV": 0.94}, "path": {"about": "From above to below, in r²SCAN+rVV10, without the finer mesh. Energies count from the landing from above, and the images' include the smearing's entropy.", "steps": [{"minimum_eV": 0.0, "height_A": 2.92, "nearest_neighbours_A": {"S": [2.12, 2.15], "Ga": [2.35]}}, {"hop": "climbed", "top_eV": 0.48, "images_height_A": [2.76, 2.04, 1.45, 0.64, -0.0], "images_eV": [0.07, 0.33, 0.48, 0.19, -0.13], "images_cell_moment_muB": [1.0, 1.0, 1.0, 1.0, 1.0]}, {"minimum_eV": -0.13, "height_A": -0.0, "nearest_neighbours_A": {"Ga": [2.44, 2.44, 2.44, 2.44, 2.44, 2.45]}}, {"hop": "a copy of another by symmetry", "top_eV": 0.48, "images_height_A": [0.0, -0.64, -1.45, -2.04, -2.76], "images_eV": [-0.13, 0.19, 0.48, 0.33, 0.07], "images_cell_moment_muB": [1.0, 1.0, 1.0, 1.0, 1.0]}, {"minimum_eV": 0.0, "height_A": -2.92, "nearest_neighbours_A": {"S": [2.12, 2.15], "Ga": [2.35]}}]}, "structures": {"about": "Cartesian positions in Å, from r²SCAN+rVV10, of the guest and of 24 of the sheet's atoms about its way.", "cell": [[14.308, 0.0, 0.0], [-7.154, 12.391, 0.0], [0.0, 0.0, 19.0]], "empty": ["Ga 0.00 2.07 1.22", "Ga 0.00 2.07 -1.22", "S 1.79 1.03 2.29", "S 1.79 1.03 -2.29", "S 0.00 4.13 2.29", "S 0.00 4.13 -2.29", "Ga 1.79 -1.03 1.22", "Ga 1.79 -1.03 -1.22", "S 3.58 -2.07 2.29", "S 3.58 -2.07 -2.29", "Ga 3.58 2.07 1.22", "Ga 3.58 2.07 -1.22", "S -3.58 -2.07 2.29", "S -3.58 -2.07 -2.29", "Ga -3.58 2.07 1.22", "Ga -3.58 2.07 -1.22", "S -1.79 1.03 2.29", "S -1.79 1.03 -2.29", "Ga 0.00 -4.13 1.22", "Ga 0.00 -4.13 -1.22", "Ga -1.79 -1.03 1.22", "Ga -1.79 -1.03 -1.22", "S 0.00 -2.07 2.29", "S 0.00 -2.06 -2.29"], "landing_from_above": ["Cu 1.03 -0.33 2.90", "Ga 0.09 2.13 1.41", "Ga 0.07 2.01 -1.07", "S 1.77 1.66 2.97", "S 1.78 0.99 -2.28", "S -0.06 4.26 2.32", "S 0.02 4.07 -2.19", "Ga 1.98 -1.09 0.89", "Ga 1.79 -1.20 -1.49", "S 3.58 -2.12 2.23", "S 3.67 -2.12 -2.48", "Ga 3.48 2.03 1.41", "Ga 3.50 1.99 -1.07", "S -3.58 -2.05 2.28", "S -3.59 -2.07 -2.31", "Ga -3.59 2.08 1.24", "Ga -3.59 2.07 -1.19", "S -1.79 1.03 2.30", "S -1.75 1.05 -2.19", "Ga 0.05 -4.15 1.13", "Ga -0.01 -4.13 -1.31", "Ga -1.80 -1.02 1.19", "Ga -1.79 -1.06 -1.25", "S -0.04 -2.09 2.28", "S -0.10 -2.12 -2.47"], "deepest_minimum": ["Cu -0.41 -1.83 -0.12", "Ga 0.00 2.05 1.22", "Ga -0.01 2.03 -1.22", "S 1.80 1.03 2.29", "S 1.80 1.04 -2.31", "S 0.01 4.12 2.28", "S 0.01 4.11 -2.27", "Ga 1.87 -1.00 1.18", "Ga 1.87 -1.04 -1.29", "S 3.60 -2.08 2.28", "S 3.64 -2.09 -2.32", "Ga 3.59 2.07 1.21", "Ga 3.58 2.06 -1.23", "S -3.65 -2.10 2.41", "S -3.61 -2.08 -2.34", "Ga -3.57 2.07 1.21", "Ga -3.58 2.08 -1.22", "S -1.79 1.11 2.41", "S -1.79 1.07 -2.34", "Ga 0.02 -4.22 1.18", "Ga 0.05 -4.19 -1.29", "Ga -1.96 -0.93 1.43", "Ga -2.40 -0.68 -0.97", "S 0.06 -2.10 2.25", "S 0.08 -2.11 -2.30"], "top_of_the_path": ["Cu 0.00 0.00 1.47", "Ga 0.00 2.30 1.19", "Ga 0.00 2.10 -1.22", "S 1.86 1.08 2.37", "S 1.78 1.03 -2.24", "S 0.00 4.22 2.39", "S 0.00 4.16 -2.37", "Ga 1.99 -1.15 1.19", "Ga 1.82 -1.05 -1.22", "S 3.65 -2.11 2.39", "S 3.60 -2.08 -2.37", "Ga 3.59 2.07 1.21", "Ga 3.59 2.07 -1.22", "S -3.65 -2.11 2.39", "S -3.60 -2.08 -2.37", "Ga -3.59 2.07 1.21", "Ga -3.59 2.07 -1.22", "S -1.86 1.08 2.37", "S -1.78 1.03 -2.24", "Ga 0.00 -4.15 1.21", "Ga 0.00 -4.15 -1.22", "Ga -1.99 -1.15 1.19", "Ga -1.82 -1.05 -1.22", "S 0.00 -2.15 2.37", "S 0.00 -2.06 -2.25"]}, "notes_on_the_results": {"doubts": ["The finer k-mesh moved r²SCAN+rVV10's barrier from 0.48 to 0.40 eV, so it probably depends on the cell's size too."]}, "run_times": ["relaxation with r²SCAN+rVV10 in our DFT code (4 atoms): 8 s on 8 vCPUs (AMD EPYC).", "starting structures, relaxed by the learned potential PET-MAD-S 1.6 (64 atoms): 28 s on 4 vCPUs (AMD EPYC).", "r²SCAN+rVV10 relaxations in our DFT code, with searches for lower electronic states, 9 runs (64 to 65 atoms): 24 to 224 s each on 16 vCPUs (AMD EPYC).", "a search for resting places and paths, by the learned potential PET-MAD-S 1.6 (65 atoms): 211 s on 8 vCPUs (AMD EPYC).", "r²SCAN+rVV10 climbing elastic band in our DFT code, with a search for lower electronic states at its top, 3 runs (65 atoms): 517 to 553 s each on 16 vCPUs (AMD EPYC).", "single points in our DFT code, with searches for lower electronic states, by r²SCAN+rVV10, rev-vdW-DF2, RPBE, 5 runs (1 to 65 atoms): 31 to 249 s each on 16 vCPUs (AMD EPYC).", "HSE06+rVV10 single point in our DFT code, started from r²SCAN+rVV10's, with searches for lower electronic states (65 atoms): 24 s on one H100.", "HSE06+rVV10 single point in our DFT code, started from r²SCAN+rVV10's, with searches for lower electronic states, 4 runs (1 to 65 atoms): 19 to 27 s each on one H200.", "single points in our DFT code, with searches for lower electronic states, by r²SCAN+rVV10 (64 atoms): 20 s on 16 vCPUs (AMD EPYC).", "r²SCAN+rVV10 relaxation of the solid metal in our DFT code (1 atoms): 8 s on 8 vCPUs (AMD EPYC)."]}